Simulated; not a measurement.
{"formula": "Mg2NbPd8", "space_group": "C2/m", "property": "Bader charges", "method": {"name": "r²SCAN, with Bader's analysis of the density", "program": "our DFT code", "known_error": "In our tests on over 100 crystals, our DFT code's and VASP's mean charges of an element differed by 0.01 e in the median, and by about 0.3 e at most, in perchlorates, where our DFT code's match a calculation with all the electrons."}, "notes": ["Sites are numbered by element in the order of the structure's list, and are given only where an element's atoms differ by 0.05 e or more.", "A Bader charge is not an oxidation state: in a salt it's usually smaller, and in an alloy it also counts how the atoms share the space.", "Our own script averages the atoms' charges, and gives any maximum of the density on a bond between two like atoms of a non-metal or metalloid to those atoms.", "Electrons between the atoms, as in an electride, count as an atom's unless the density has a maximum there."], "values": {"mean_charges_e": {"Mg": 1.59, "Nb": 1.54, "Pd": -0.59}, "charges_of_unlike_sites_e": {"Pd1": -0.68, "Pd2": -0.6, "Pd3": -0.67, "Pd4": -0.41}, "mean_basin_volumes_Å3": {"Mg": 5.5, "Nb": 12.7, "Pd": 18.1}}, "structure": {"cell": {"a": 14.122, "b": 3.993, "c": 6.246, "beta": 106.46}, "sites": [["Mg", "4i", 0.2789, 0, 0.3492], ["Nb", "2a", 0, 0, 0], ["Pd", "4i", 0.0937, 0, 0.4501], ["Pd", "4i", 0.179, 0, 0.9163], ["Pd", "4i", 0.3627, 0, 0.8199], ["Pd", "4i", 0.4586, 0, 0.272]], "relaxed_in": "r²SCAN", "starting_structure": "a calculated one from the Alexandria database"}, "ground_state": {"method": "r²SCAN", "program": "our DFT code", "energy_above_hull_meV_per_atom": 73, "magnetic_order": "none"}, "run_times": {"this_property": ["Our DFT code, r²SCAN single point with Bader charges (11 atoms, 600 k-points): 47 s on 16 vCPUs (Intel Xeon)."]}}